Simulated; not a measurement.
{"formula": "AgTa3O8", "space_group": "Ibam", "property": "band gap", "method": {"name": "HSE06, without phonons or spin–orbit coupling, but for the values that name the coupling", "program": "dft", "known_error": "In our tests on 25 oxides of early transition metals to which it gave 2 to 4 eV, HSE06 missed the measured gap, mostly an edge of absorption, by 0.4 eV on average, and was usually too wide."}, "notes": ["The change that spin–orbit coupling makes to the gap is from HSE06 made self-consistent with it.", "Coordinates of k are in the reciprocal axes of the conventional cell."], "values": {"band_gap_eV": 3.71, "gap_type": "direct", "valence_top_at": "zone-boundary point k = (0, 1, 0)", "conduction_bottom_at": "zone-boundary point k = (0, 1, 0)", "least_direct_gap_eV": 3.71, "band_gap_with_spin_orbit_eV": 3.67, "least_direct_gap_with_spin_orbit_eV": 3.67}, "structure": {"cell": {"a": 7.283, "b": 10.523, "c": 6.956}, "sites": [["Ag", "4a", 0, 0, 0.25], ["Ta", "4b", 0.5, 0, 0.25], ["Ta", "8j", 0.2412, 0.2672, 0], ["O", "8j", 0.0066, 0.8242, 0], ["O", "8j", 0.1199, 0.4342, 0], ["O", "16k", 0.1891, 0.3545, 0.2961]], "relaxed_in": "r²SCAN", "starting_structure": "a calculated one from the Materials Project"}, "ground_state": {"method": "r²SCAN", "program": "dft", "energy_above_hull_meV_per_atom": 10, "band_gap_eV": 2.5, "band_gap_with_spin_orbit_eV": 2.44, "magnetic_order": "none"}, "run_times": {"this_property": ["HSE06 single point with band energies (24 atoms, 48 k-points, bands at 3 k-points): 33 s on 16 vCPUs (AMD EPYC).", "HSE06 single point (24 atoms, 16 k-points): 20 s on 16 vCPUs (Intel Xeon).", "HSE06+SOC single point (24 atoms, 16 k-points): 57 s on 16 vCPUs (AMD EPYC).", "Together these used 29 vCPU-minutes."]}}